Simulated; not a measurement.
{"material": "amorphous Al₀.₆Sm₀.₄O₁.₅ on GaN", "family": "amorphous insulators on GaN and silicon carbide", "design": {"channel": "GaN", "host": "Al", "guest": "Sm", "share": 0.4, "nitrogen": 0}, "what": "one periodic stack of amorphous Al₀.₆Sm₀.₄O₁.₅ and GaN(0001), with two interfaces", "formula": "Al29Ga120Sm19H18N120O81", "method": "Quenched from the melt with the learned potential PET-MAD, and partly relaxed in r²SCAN (our DFT code) with the channel's inner planes held. The barriers use this stack's line-up, HSE06 edges for the channel, and dielectric-dependent PBE0 edges for the vibrating glass. The channel is two mirrored halves, whose backs are capped with hydrogen and face each other across a gap.", "check_against_measurements": {"summary": "Barriers for holes were compared with 18 photoemission values from three groups, mostly of simple oxides on GaN. A change of insulator within one group's values was 0.63 eV off, against 1.03 eV for predicting no change, but among the metal oxides alone it was hardly better than predicting no change. Barriers for electrons failed the same check (1.6 eV off, no better than no change), and oxynitrides, the interface's own dipole and the other properties are unchecked.", "properties": {"barrier for holes": {"bar": "missed, with an error in a change of 0.63 eV, where 0.5 was allowed and predicting no change gives 1.03", "least_change_taken_as_resolved": "0.65 eV"}}, "failed": {"barrier for electrons": "an error in a change of 1.63 eV, against a bar of 0.50 and 1.60 for predicting no change"}}, "known_limit": "Against 12 measured cases on GaN and SiC, ten of this method's conduction edges were within about 0.8 eV, as often high as low. MgO's was about 3 eV too low, and that of an oxide of Al and Ti 1.5 eV too high. So a change in the barrier for electrons between insulators was no better than predicting none. Where our DFT code holds a lanthanide's 4f shell in the core, it uses pslibrary's PAW files with an added f projector. That projector was set by agreement with VASP, so a repeat in VASP isn't wholly independent.", "caveats": ["The learned potential treated Sm as Y. DFT has Sm with its 4f shell in the core, so the edges leave out any 4f levels.", "By our own rule, a cell is partly crystallised if its cations' strongest Bragg peak is over half a perfect crystal's. Glassy ones have 0.15 to 0.4 of it, and some lie between.", "The hybrid's gaps of these glasses can miss those of real films by about 2 eV either way. Silica's is 9.9 eV against a measured 8.9 (Afanas'ev and Stesmans, 2000), and MgO's barriers on GaN are 2.3 eV for holes and 0.1 for electrons, against a measured 1.2 and 2.8 (Supardan and colleagues, 2019)."], "against_photoemission": "This very pair wasn't compared. In the check's Al₂O₃ on GaN, the insulator's conduction edge over the channel's valence edge is 0.13 eV above the median of 3 series of measurements (whose values span 0.8 eV), and the barrier for holes is within 0.1 eV of the median of 2 series of measurements (whose values span 0.8 eV). In the check's Al₀.₆₄Ti₀.₃₆O₁.₆₈ on GaN, the insulator's conduction edge over the channel's valence edge is 1.55 eV above one group's measured value, and the barrier for holes is 0.66 eV above one group's measured value. This design may miss by another amount.", "quench_ps": 13.8, "partly_crystallised": false, "strongest_bragg_peak_of_the_cations": 0.236, "barriers_ev": {"electrons": 2.152, "holes": 0.887}, "r2scan_gap_at_one_k_point_ev": 1.778, "largest_force_left_ev_angstrom": 0.22, "structure_from_learned_potential": {"lattice_angstrom": [[9.567, 5.524, 0.0], [-9.567, 5.524, 0.0], [0.0, 0.0, 46.446]], "sites_fractional": [["Ga", 0.9993, 0.5032, 0.6026], ["Ga", 0.1654, 0.836, 0.6045], ["Ga", 0.9969, 0.0042, 0.6043], ["Ga", 0.1669, 0.3382, 0.6063], ["Ga", 0.3337, 0.6729, 0.6046], ["Ga", 0.3359, 0.1729, 0.6054], ["Ga", 0.5065, 0.5084, 0.6041], ["Ga", 0.6705, 0.8413, 0.6038], ["Ga", 0.4966, 0.002, 0.6024], ["Ga", 0.6668, 0.3342, 0.6056], ["Ga", 0.8317, 0.6682, 0.6037], ["Ga", 0.8328, 0.1709, 0.6039], ["N", 0.1678, 0.6712, 0.5899], ["N", 0.3289, 0.0033, 0.5903], ["N", 0.167, 0.1712, 0.5913], ["N", 0.3357, 0.5052, 0.5918], ["N", 0.5014, 0.8359, 0.5902], ["N", 0.5022, 0.3391, 0.5908], ["N", 0.6695, 0.6738, 0.5899], ["N", 0.8337, 0.0061, 0.5894], ["N", 0.6654, 0.1685, 0.5901], ["N", 0.8302, 0.5012, 0.59], ["N", 0.9998, 0.8369, 0.5911], ["N", 0.0008, 0.3364, 0.5906], ["Ga", 0.1672, 0.6675, 0.5481], ["Ga", 0.3322, 0.0006, 0.5483], ["Ga", 0.167, 0.1676, 0.549], ["Ga", 0.3334, 0.5004, 0.549], ["Ga", 0.5003, 0.8333, 0.5482], ["Ga", 0.5005, 0.3339, 0.5487], ["Ga", 0.667, 0.6675, 0.548], ["Ga", 0.8334, 0.0008, 0.5479], ["Ga", 0.6669, 0.1673, 0.5482], ["Ga", 0.8322, 0.4996, 0.5482], ["Ga", 0.0002, 0.834, 0.5485], ["Ga", 0.0005, 0.3333, 0.5484], ["N", 0.0, 0.5, 0.5344], ["N", 0.1667, 0.8333, 0.5344], ["N", 0.0, 0.0, 0.5344], ["N", 0.1667, 0.3333, 0.5344], ["N", 0.3333, 0.6667, 0.5344], ["N", 0.3333, 0.1667, 0.5344], ["N", 0.5, 0.5, 0.5344], ["N", 0.6667, 0.8333, 0.5344], ["N", 0.5, 0.0, 0.5344], ["N", 0.6667, 0.3333, 0.5344], ["N", 0.8333, 0.6667, 0.5344], ["N", 0.8333, 0.1667, 0.5344], ["Ga", 0.0, 0.5, 0.4922], ["Ga", 0.1667, 0.8333, 0.4922], ["Ga", 0.0, 0.0, 0.4922], ["Ga", 0.1667, 0.3333, 0.4922], ["Ga", 0.3333, 0.6667, 0.4922], ["Ga", 0.3333, 0.1667, 0.4922], ["Ga", 0.5, 0.5, 0.4922], ["Ga", 0.6667, 0.8333, 0.4922], ["Ga", 0.5, 0.0, 0.4922], ["Ga", 0.6667, 0.3333, 0.4922], ["Ga", 0.8333, 0.6667, 0.4922], ["Ga", 0.8333, 0.1667, 0.4922], ["N", 0.1667, 0.6667, 0.4785], ["N", 0.3333, 1.0, 0.4785], ["N", 0.1667, 0.1667, 0.4785], ["N", 0.3333, 0.5, 0.4785], ["N", 0.5, 0.8333, 0.4785], ["N", 0.5, 0.3333, 0.4785], ["N", 0.6667, 0.6667, 0.4785], ["N", 0.8333, 1.0, 0.4785], ["N", 0.6667, 0.1667, 0.4785], ["N", 0.8333, 0.5, 0.4785], ["N", 0.0, 0.8333, 0.4785], ["N", 1.0, 0.3333, 0.4785], ["Ga", 0.1667, 0.6667, 0.4363], ["Ga", 0.3333, 1.0, 0.4363], ["Ga", 0.1667, 0.1667, 0.4363], ["Ga", 0.3333, 0.5, 0.4363], ["Ga", 0.5, 0.8333, 0.4363], ["Ga", 0.5, 0.3333, 0.4363], ["Ga", 0.6667, 0.6667, 0.4363], ["Ga", 0.8333, 1.0, 0.4363], ["Ga", 0.6667, 0.1667, 0.4363], ["Ga", 0.8333, 0.5, 0.4363], ["Ga", 0.0, 0.8333, 0.4363], ["Ga", 1.0, 0.3333, 0.4363], ["N", 0.0, 0.5, 0.4226], ["N", 0.1667, 0.8333, 0.4226], ["N", 0.0, 0.0, 0.4226], ["N", 0.1667, 0.3333, 0.4226], ["N", 0.3333, 0.6667, 0.4226], ["N", 0.3333, 0.1667, 0.4226], ["N", 0.5, 0.5, 0.4226], ["N", 0.6667, 0.8333, 0.4226], ["N", 0.5, 0.0, 0.4226], ["N", 0.6667, 0.3333, 0.4226], ["N", 0.8333, 0.6667, 0.4226], ["N", 0.8333, 0.1667, 0.4226], ["Ga", 0.0, 0.5, 0.3804], ["Ga", 0.1667, 0.8333, 0.3804], ["Ga", 0.0, 0.0, 0.3804], ["Ga", 0.1667, 0.3333, 0.3804], ["Ga", 0.3333, 0.6667, 0.3804], ["Ga", 0.3333, 0.1667, 0.3804], ["Ga", 0.5, 0.5, 0.3804], ["Ga", 0.6667, 0.8333, 0.3804], ["Ga", 0.5, 0.0, 0.3804], ["Ga", 0.6667, 0.3333, 0.3804], ["Ga", 0.8333, 0.6667, 0.3804], ["Ga", 0.8333, 0.1667, 0.3804], ["N", 0.1667, 0.6667, 0.3666], ["N", 0.3333, 1.0, 0.3666], ["N", 0.1667, 0.1667, 0.3666], ["N", 0.3333, 0.5, 0.3666], ["N", 0.5, 0.8333, 0.3666], ["N", 0.5, 0.3333, 0.3666], ["N", 0.6667, 0.6667, 0.3666], ["N", 0.8333, 1.0, 0.3666], ["N", 0.6667, 0.1667, 0.3666], ["N", 0.8333, 0.5, 0.3666], ["N", 0.0, 0.8333, 0.3666], ["N", 1.0, 0.3333, 0.3666], ["H", 0.3333, 1.0, 0.3447], ["H", 0.1667, 0.1667, 0.3447], ["H", 0.3333, 0.5, 0.3447], ["H", 0.5, 0.8333, 0.3447], ["H", 0.6667, 0.6667, 0.3447], ["H", 0.6667, 0.1667, 0.3447], ["H", 0.8333, 0.5, 0.3447], ["H", 0.0, 0.8333, 0.3447], ["H", 1.0, 0.3333, 0.3447], ["Ga", 0.9997, 0.4946, 0.9982], ["Ga", 0.1407, 0.815, 0.0003], ["Ga", 0.999, 0.0019, 0.0033], ["Ga", 0.1673, 0.3335, 0.0006], ["Ga", 0.334, 0.6605, 0.0], ["Ga", 0.3301, 0.1574, 0.0036], ["Ga", 0.5, 0.4922, 0.9999], ["Ga", 0.6686, 0.8303, 0.0021], ["Ga", 0.4938, 0.9925, 0.0001], ["Ga", 0.6733, 0.3419, 0.0013], ["Ga", 0.8491, 0.6665, 0.0012], ["Ga", 0.8328, 0.1633, 0.9972], ["N", 0.1678, 0.6616, 0.0124], ["N", 0.323, 0.9843, 0.0134], ["N", 0.168, 0.1688, 0.0147], ["N", 0.3352, 0.4969, 0.014], ["N", 0.499, 0.829, 0.0137], ["N", 0.4978, 0.3263, 0.0146], ["N", 0.6712, 0.661, 0.0118], ["N", 0.8306, 0.0, 0.0146], ["N", 0.6641, 0.1645, 0.011], ["N", 0.8418, 0.4993, 0.0162], ["N", 0.9972, 0.8408, 0.0177], ["N", 0.9983, 0.3272, 0.0131], ["Ga", 0.1664, 0.6655, 0.0553], ["Ga", 0.3317, 0.9969, 0.056], ["Ga", 0.1666, 0.1674, 0.0567], ["Ga", 0.3335, 0.4995, 0.0561], ["Ga", 0.4994, 0.8326, 0.0561], ["Ga", 0.5003, 0.333, 0.0564], ["Ga", 0.6679, 0.6656, 0.0554], ["Ga", 0.8333, 0.0009, 0.0563], ["Ga", 0.6672, 0.1667, 0.055], ["Ga", 0.8351, 0.5002, 0.0569], ["Ga", 0.0001, 0.8343, 0.058], ["Ga", 0.9992, 0.3326, 0.0553], ["N", 0.0, 0.5, 0.0697], ["N", 0.1667, 0.8333, 0.0697], ["N", 0.0, 0.0, 0.0697], ["N", 0.1667, 0.3333, 0.0697], ["N", 0.3333, 0.6667, 0.0697], ["N", 0.3333, 0.1667, 0.0697], ["N", 0.5, 0.5, 0.0697], ["N", 0.6667, 0.8333, 0.0697], ["N", 0.5, 0.0, 0.0697], ["N", 0.6667, 0.3333, 0.0697], ["N", 0.8333, 0.6667, 0.0697], ["N", 0.8333, 0.1667, 0.0697], ["Ga", 0.0, 0.5, 0.1118], ["Ga", 0.1667, 0.8333, 0.1118], ["Ga", 0.0, 0.0, 0.1118], ["Ga", 0.1667, 0.3333, 0.1118], ["Ga", 0.3333, 0.6667, 0.1118], ["Ga", 0.3333, 0.1667, 0.1118], ["Ga", 0.5, 0.5, 0.1118], ["Ga", 0.6667, 0.8333, 0.1118], ["Ga", 0.5, 0.0, 0.1118], ["Ga", 0.6667, 0.3333, 0.1118], ["Ga", 0.8333, 0.6667, 0.1118], ["Ga", 0.8333, 0.1667, 0.1118], ["N", 0.1667, 0.6667, 0.1256], ["N", 0.3333, 1.0, 0.1256], ["N", 0.1667, 0.1667, 0.1256], ["N", 0.3333, 0.5, 0.1256], ["N", 0.5, 0.8333, 0.1256], ["N", 0.5, 0.3333, 0.1256], ["N", 0.6667, 0.6667, 0.1256], ["N", 0.8333, 1.0, 0.1256], ["N", 0.6667, 0.1667, 0.1256], ["N", 0.8333, 0.5, 0.1256], ["N", 0.0, 0.8333, 0.1256], ["N", 1.0, 0.3333, 0.1256], ["Ga", 0.1667, 0.6667, 0.1678], ["Ga", 0.3333, 1.0, 0.1678], ["Ga", 0.1667, 0.1667, 0.1678], ["Ga", 0.3333, 0.5, 0.1678], ["Ga", 0.5, 0.8333, 0.1678], ["Ga", 0.5, 0.3333, 0.1678], ["Ga", 0.6667, 0.6667, 0.1678], ["Ga", 0.8333, 1.0, 0.1678], ["Ga", 0.6667, 0.1667, 0.1678], ["Ga", 0.8333, 0.5, 0.1678], ["Ga", 0.0, 0.8333, 0.1678], ["Ga", 1.0, 0.3333, 0.1678], ["N", 0.0, 0.5, 0.1815], ["N", 0.1667, 0.8333, 0.1815], ["N", 0.0, 0.0, 0.1815], ["N", 0.1667, 0.3333, 0.1815], ["N", 0.3333, 0.6667, 0.1815], ["N", 0.3333, 0.1667, 0.1815], ["N", 0.5, 0.5, 0.1815], ["N", 0.6667, 0.8333, 0.1815], ["N", 0.5, 0.0, 0.1815], ["N", 0.6667, 0.3333, 0.1815], ["N", 0.8333, 0.6667, 0.1815], ["N", 0.8333, 0.1667, 0.1815], ["Ga", 0.0, 0.5, 0.2237], ["Ga", 0.1667, 0.8333, 0.2237], ["Ga", 0.0, 0.0, 0.2237], ["Ga", 0.1667, 0.3333, 0.2237], ["Ga", 0.3333, 0.6667, 0.2237], ["Ga", 0.3333, 0.1667, 0.2237], ["Ga", 0.5, 0.5, 0.2237], ["Ga", 0.6667, 0.8333, 0.2237], ["Ga", 0.5, 0.0, 0.2237], ["Ga", 0.6667, 0.3333, 0.2237], ["Ga", 0.8333, 0.6667, 0.2237], ["Ga", 0.8333, 0.1667, 0.2237], ["N", 0.1667, 0.6667, 0.2375], ["N", 0.3333, 1.0, 0.2375], ["N", 0.1667, 0.1667, 0.2375], ["N", 0.3333, 0.5, 0.2375], ["N", 0.5, 0.8333, 0.2375], ["N", 0.5, 0.3333, 0.2375], ["N", 0.6667, 0.6667, 0.2375], ["N", 0.8333, 1.0, 0.2375], ["N", 0.6667, 0.1667, 0.2375], ["N", 0.8333, 0.5, 0.2375], ["N", 0.0, 0.8333, 0.2375], ["N", 1.0, 0.3333, 0.2375], ["H", 0.3333, 1.0, 0.2594], ["H", 0.1667, 0.1667, 0.2594], ["H", 0.3333, 0.5, 0.2594], ["H", 0.5, 0.8333, 0.2594], ["H", 0.6667, 0.6667, 0.2594], ["H", 0.6667, 0.1667, 0.2594], ["H", 0.8333, 0.5, 0.2594], ["H", 0.0, 0.8333, 0.2594], ["H", 1.0, 0.3333, 0.2594], ["O", 0.33, 0.3385, 0.695], ["O", 0.4631, 0.9606, 0.9589], ["O", 0.0085, 0.7044, 0.8367], ["Sm", 0.2131, 0.8821, 0.8244], ["Sm", 0.4817, 0.8965, 0.8762], ["Al", 0.1172, 0.4052, 0.8052], ["Al", 0.4336, 0.2805, 0.7712], ["O", 0.9911, 0.7157, 0.972], ["O", 0.9781, 0.1619, 0.6902], ["O", 0.1845, 0.4794, 0.7008], ["Sm", 0.5513, 0.8585, 0.7202], ["Al", 0.1699, 0.1581, 0.949], ["O", 0.671, 0.1535, 0.8006], ["Al", 0.868, 0.7302, 0.8292], ["O", 0.903, 0.7351, 0.7365], ["O", 0.4658, 0.9837, 0.6413], ["O", 0.5471, 0.6805, 0.7992], ["Al", 0.9851, 0.6599, 0.6576], ["Al", 0.5729, 0.4056, 0.9409], ["O", 0.5202, 0.201, 0.7018], ["O", 0.1369, 0.9832, 0.7028], ["O", 0.8028, 0.3641, 0.8455], ["O", 0.3467, 0.782, 0.8122], ["O", 0.5191, 0.2362, 0.928], ["O", 0.955, 0.0904, 0.8571], ["Al", 0.6022, 0.0942, 0.7663], ["O", 0.856, 0.9499, 0.911], ["O", 0.1365, 0.4565, 0.8958], ["O", 0.0038, 0.025, 0.963], ["O", 0.0801, 0.592, 0.7458], ["O", 0.9823, 0.0185, 0.6436], ["O", 0.2651, 0.311, 0.8529], ["Al", 0.9634, 0.8913, 0.7151], ["O", 0.7051, 0.8552, 0.6435], ["Al", 0.4221, 0.3068, 0.8429], ["Al", 0.8417, 0.026, 0.6621], ["O", 0.2962, 0.1173, 0.9643], ["O", 0.0967, 0.9548, 0.8801], ["Sm", 0.0688, 0.0079, 0.7781], ["Sm", 0.3358, 0.0336, 0.7244], ["O", 0.4016, 0.6731, 0.7424], ["O", 0.7244, 0.0019, 0.6918], ["Al", 0.3414, 0.4881, 0.9409], ["Al", 0.4501, 0.5886, 0.7678], ["O", 0.4755, 0.2928, 0.808], ["Al", 0.9694, 0.4161, 0.7562], ["O", 0.0298, 0.6793, 0.9021], ["O", 0.6719, 0.8594, 0.9623], ["O", 0.1869, 0.3307, 0.9589], ["Al", 0.4015, 0.0708, 0.9413], ["Sm", 0.1635, 0.1566, 0.67], ["Al", 0.5059, 0.8218, 0.9465], ["O", 0.2562, 0.5055, 0.7811], ["O", 0.9901, 0.5164, 0.6415], ["O", 0.2744, 0.1549, 0.7556], ["O", 0.1713, 0.3543, 0.646], ["Sm", 0.9904, 0.3783, 0.6766], ["O", 0.8234, 0.4418, 0.7486], ["O", 0.2893, 0.9793, 0.9134], ["O", 0.4444, 0.9498, 0.7533], ["Sm", 0.3499, 0.5352, 0.6713], ["Sm", 0.0113, 0.5289, 0.8649], ["O", 0.5433, 0.5451, 0.6443], ["O", 0.6503, 0.6928, 0.7512], ["Al", 0.1561, 0.8395, 0.8919], ["O", 0.7122, 0.0598, 0.745], ["O", 0.6448, 0.1106, 0.876], ["O", 0.6068, 0.8967, 0.8403], ["Sm", 0.7423, 0.3866, 0.8014], ["O", 0.57, 0.6639, 0.6933], ["Al", 0.1101, 0.1694, 0.8357], ["Sm", 0.8877, 0.5657, 0.9351], ["Sm", 0.6463, 0.3073, 0.8823], ["Al", 0.7029, 0.6559, 0.7177], ["O", 0.5281, 0.8066, 0.9112], ["O", 0.3898, 0.8892, 0.6946], ["O", 0.8224, 0.7968, 0.6915], ["O", 0.9927, 0.2834, 0.742], ["O", 0.8362, 0.672, 0.6445], ["O", 0.4672, 0.4586, 0.9601], ["Al", 0.4717, 0.7396, 0.8249], ["Sm", 0.6323, 0.13, 0.6709], ["O", 0.1445, 0.4636, 0.8412], ["Sm", 0.7678, 0.1192, 0.8385], ["O", 0.2035, 0.189, 0.9136], ["O", 0.3439, 0.1934, 0.6447], ["O", 0.7916, 0.2913, 0.7017], ["O", 0.8239, 0.163, 0.6442], ["Al", 0.2671, 0.4705, 0.8702], ["O", 0.7469, 0.5908, 0.8059], ["O", 0.6538, 0.3104, 0.6448], ["O", 0.6995, 0.4338, 0.9671], ["O", 0.9391, 0.0053, 0.7384], ["O", 0.4318, 0.4281, 0.7587], ["O", 0.6714, 0.4849, 0.7094], ["O", 0.8438, 0.1427, 0.9573], ["O", 0.8132, 0.7743, 0.862], ["Al", 0.8372, 0.9849, 0.9456], ["O", 0.9921, 0.4629, 0.9595], ["O", 0.3341, 0.6934, 0.6449], ["O", 0.3719, 0.6514, 0.9599], ["O", 0.1713, 0.8735, 0.7781], ["O", 0.4208, 0.6328, 0.8568], ["O", 0.5676, 0.4424, 0.8605], ["O", 0.2615, 0.8194, 0.8673], ["Al", 0.2601, 0.1068, 0.8905], ["O", 0.9806, 0.6055, 0.6924], ["Sm", 0.9811, 0.324, 0.926], ["Al", 0.9254, 0.9421, 0.8779], ["Al", 0.6804, 0.3353, 0.7229], ["Sm", 0.2697, 0.7346, 0.7679], ["O", 0.1562, 0.8092, 0.6462], ["Al", 0.8709, 0.1156, 0.7238], ["Sm", 0.2233, 0.3648, 0.7339], ["O", 0.1572, 0.0493, 0.8227], ["O", 0.6802, 0.5257, 0.9152], ["Sm", 0.5961, 0.6254, 0.8834], ["O", 0.8702, 0.8513, 0.802], ["O", 0.9661, 0.4129, 0.7939], ["O", 0.3862, 0.4931, 0.9052], ["O", 0.399, 0.1664, 0.8663], ["Al", 0.6986, 0.7105, 0.6615], ["Al", 0.9466, 0.6075, 0.7285], ["O", 0.0693, 0.2259, 0.8041], ["Al", 0.7174, 0.7134, 0.7862], ["Al", 0.3271, 0.84, 0.6588], ["O", 0.5703, 0.2429, 0.7569], ["O", 0.8543, 0.3933, 0.9051], ["Sm", 0.5206, 0.3601, 0.6713]]}, "structure_after_r2scan": {"lattice_angstrom": [[9.567, 5.524, 0.0], [-9.567, 5.524, 0.0], [0.0, 0.0, 46.446]], "sites_fractional": [["Ga", 0.9995, 0.5033, 0.6016], ["Ga", 0.1653, 0.8358, 0.6042], ["Ga", 0.9959, 0.0027, 0.6041], ["Ga", 0.1655, 0.336, 0.6053], ["Ga", 0.3329, 0.6735, 0.6034], ["Ga", 0.3383, 0.1744, 0.6051], ["Ga", 0.5073, 0.5077, 0.6025], ["Ga", 0.6701, 0.8395, 0.6038], ["Ga", 0.4952, 0.0007, 0.6018], ["Ga", 0.6674, 0.3333, 0.606], ["Ga", 0.8313, 0.6668, 0.603], ["Ga", 0.8311, 0.1681, 0.6041], ["N", 0.1675, 0.672, 0.5892], ["N", 0.3281, 0.0032, 0.5899], ["N", 0.167, 0.1696, 0.5912], ["N", 0.3349, 0.5048, 0.5913], ["N", 0.5022, 0.8358, 0.5899], ["N", 0.5043, 0.3388, 0.5902], ["N", 0.6713, 0.675, 0.589], ["N", 0.8329, 0.0046, 0.5893], ["N", 0.6648, 0.1674, 0.5902], ["N", 0.8295, 0.5001, 0.5896], ["N", 0.9995, 0.836, 0.591], ["N", 0.9989, 0.3346, 0.5904], ["Ga", 0.1671, 0.6678, 0.5478], ["Ga", 0.3319, 0.0006, 0.5482], ["Ga", 0.167, 0.1672, 0.549], ["Ga", 0.3332, 0.5003, 0.5488], ["Ga", 0.5008, 0.8335, 0.5481], ["Ga", 0.5009, 0.3336, 0.5485], ["Ga", 0.6676, 0.6681, 0.5477], ["Ga", 0.8332, 0.0007, 0.548], ["Ga", 0.667, 0.1674, 0.5484], ["Ga", 0.8317, 0.4993, 0.5481], ["Ga", 0.0003, 0.834, 0.5486], ["Ga", 0.9999, 0.3328, 0.5484], ["N", 0.0, 0.5, 0.5344], ["N", 0.1667, 0.8333, 0.5344], ["N", 0.0, 0.0, 0.5344], ["N", 0.1667, 0.3333, 0.5344], ["N", 0.3333, 0.6667, 0.5344], ["N", 0.3333, 0.1667, 0.5344], ["N", 0.5, 0.5, 0.5344], ["N", 0.6667, 0.8333, 0.5344], ["N", 0.5, 0.0, 0.5344], ["N", 0.6667, 0.3333, 0.5344], ["N", 0.8333, 0.6667, 0.5344], ["N", 0.8333, 0.1667, 0.5344], ["Ga", 0.0, 0.5, 0.4922], ["Ga", 0.1667, 0.8333, 0.4922], ["Ga", 0.0, 0.0, 0.4922], ["Ga", 0.1667, 0.3333, 0.4922], ["Ga", 0.3333, 0.6667, 0.4922], ["Ga", 0.3333, 0.1667, 0.4922], ["Ga", 0.5, 0.5, 0.4922], ["Ga", 0.6667, 0.8333, 0.4922], ["Ga", 0.5, 0.0, 0.4922], ["Ga", 0.6667, 0.3333, 0.4922], ["Ga", 0.8333, 0.6667, 0.4922], ["Ga", 0.8333, 0.1667, 0.4922], ["N", 0.1667, 0.6667, 0.4785], ["N", 0.3333, 1.0, 0.4785], ["N", 0.1667, 0.1667, 0.4785], ["N", 0.3333, 0.5, 0.4785], ["N", 0.5, 0.8333, 0.4785], ["N", 0.5, 0.3333, 0.4785], ["N", 0.6667, 0.6667, 0.4785], ["N", 0.8333, 1.0, 0.4785], ["N", 0.6667, 0.1667, 0.4785], ["N", 0.8333, 0.5, 0.4785], ["N", 0.0, 0.8333, 0.4785], ["N", 1.0, 0.3333, 0.4785], ["Ga", 0.1667, 0.6667, 0.4363], ["Ga", 0.3333, 1.0, 0.4363], ["Ga", 0.1667, 0.1667, 0.4363], ["Ga", 0.3333, 0.5, 0.4363], ["Ga", 0.5, 0.8333, 0.4363], ["Ga", 0.5, 0.3333, 0.4363], ["Ga", 0.6667, 0.6667, 0.4363], ["Ga", 0.8333, 1.0, 0.4363], ["Ga", 0.6667, 0.1667, 0.4363], ["Ga", 0.8333, 0.5, 0.4363], ["Ga", 0.0, 0.8333, 0.4363], ["Ga", 1.0, 0.3333, 0.4363], ["N", 0.0, 0.5, 0.4226], ["N", 0.1667, 0.8333, 0.4226], ["N", 0.0, 0.0, 0.4226], ["N", 0.1667, 0.3333, 0.4226], ["N", 0.3333, 0.6667, 0.4226], ["N", 0.3333, 0.1667, 0.4226], ["N", 0.5, 0.5, 0.4226], ["N", 0.6667, 0.8333, 0.4226], ["N", 0.5, 0.0, 0.4226], ["N", 0.6667, 0.3333, 0.4226], ["N", 0.8333, 0.6667, 0.4226], ["N", 0.8333, 0.1667, 0.4226], ["Ga", 0.0, 0.5, 0.3804], ["Ga", 0.1667, 0.8333, 0.3804], ["Ga", 0.0, 0.0, 0.3804], ["Ga", 0.1667, 0.3333, 0.3804], ["Ga", 0.3333, 0.6667, 0.3804], ["Ga", 0.3333, 0.1667, 0.3804], ["Ga", 0.5, 0.5, 0.3804], ["Ga", 0.6667, 0.8333, 0.3804], ["Ga", 0.5, 0.0, 0.3804], ["Ga", 0.6667, 0.3333, 0.3804], ["Ga", 0.8333, 0.6667, 0.3804], ["Ga", 0.8333, 0.1667, 0.3804], ["N", 0.1667, 0.6667, 0.3666], ["N", 0.3333, 1.0, 0.3666], ["N", 0.1667, 0.1667, 0.3666], ["N", 0.3333, 0.5, 0.3666], ["N", 0.5, 0.8333, 0.3666], ["N", 0.5, 0.3333, 0.3666], ["N", 0.6667, 0.6667, 0.3666], ["N", 0.8333, 1.0, 0.3666], ["N", 0.6667, 0.1667, 0.3666], ["N", 0.8333, 0.5, 0.3666], ["N", 0.0, 0.8333, 0.3666], ["N", 1.0, 0.3333, 0.3666], ["H", 0.3333, 1.0, 0.3447], ["H", 0.1667, 0.1667, 0.3447], ["H", 0.3333, 0.5, 0.3447], ["H", 0.5, 0.8333, 0.3447], ["H", 0.6667, 0.6667, 0.3447], ["H", 0.6667, 0.1667, 0.3447], ["H", 0.8333, 0.5, 0.3447], ["H", 0.0, 0.8333, 0.3447], ["H", 1.0, 0.3333, 0.3447], ["Ga", 0.9995, 0.4915, 0.9985], ["Ga", 0.1437, 0.8162, 0.0006], ["Ga", 0.9995, 0.0004, 0.0034], ["Ga", 0.1684, 0.3332, 0.0004], ["Ga", 0.3334, 0.6594, 0.9994], ["Ga", 0.3306, 0.1574, 0.0037], ["Ga", 0.4985, 0.4927, 0.9985], ["Ga", 0.6687, 0.829, 0.0024], ["Ga", 0.4959, 0.9933, 0.9999], ["Ga", 0.6719, 0.3443, 0.0006], ["Ga", 0.8503, 0.667, 0.0012], ["Ga", 0.834, 0.1627, 0.9967], ["N", 0.1676, 0.6602, 0.0126], ["N", 0.3253, 0.9849, 0.0135], ["N", 0.1681, 0.1675, 0.0148], ["N", 0.3354, 0.4973, 0.014], ["N", 0.4992, 0.829, 0.0135], ["N", 0.4967, 0.3272, 0.0144], ["N", 0.671, 0.66, 0.0119], ["N", 0.8311, 0.9994, 0.0146], ["N", 0.6656, 0.1667, 0.0105], ["N", 0.8417, 0.4989, 0.0159], ["N", 0.9983, 0.8402, 0.0179], ["N", 0.9987, 0.3249, 0.0134], ["Ga", 0.1665, 0.6651, 0.0552], ["Ga", 0.3318, 0.9968, 0.0559], ["Ga", 0.1666, 0.1674, 0.0566], ["Ga", 0.3336, 0.4996, 0.0558], ["Ga", 0.4991, 0.8325, 0.0559], ["Ga", 0.5001, 0.3335, 0.0562], ["Ga", 0.6676, 0.665, 0.0552], ["Ga", 0.8333, 0.001, 0.0562], ["Ga", 0.6675, 0.1673, 0.0547], ["Ga", 0.8352, 0.5001, 0.0567], ["Ga", 0.9999, 0.8342, 0.0581], ["Ga", 0.9994, 0.3321, 0.0553], ["N", 0.0, 0.5, 0.0697], ["N", 0.1667, 0.8333, 0.0697], ["N", 0.0, 0.0, 0.0697], ["N", 0.1667, 0.3333, 0.0697], ["N", 0.3333, 0.6667, 0.0697], ["N", 0.3333, 0.1667, 0.0697], ["N", 0.5, 0.5, 0.0697], ["N", 0.6667, 0.8333, 0.0697], ["N", 0.5, 0.0, 0.0697], ["N", 0.6667, 0.3333, 0.0697], ["N", 0.8333, 0.6667, 0.0697], ["N", 0.8333, 0.1667, 0.0697], ["Ga", 0.0, 0.5, 0.1118], ["Ga", 0.1667, 0.8333, 0.1118], ["Ga", 0.0, 0.0, 0.1118], ["Ga", 0.1667, 0.3333, 0.1118], ["Ga", 0.3333, 0.6667, 0.1118], ["Ga", 0.3333, 0.1667, 0.1118], ["Ga", 0.5, 0.5, 0.1118], ["Ga", 0.6667, 0.8333, 0.1118], ["Ga", 0.5, 0.0, 0.1118], ["Ga", 0.6667, 0.3333, 0.1118], ["Ga", 0.8333, 0.6667, 0.1118], ["Ga", 0.8333, 0.1667, 0.1118], ["N", 0.1667, 0.6667, 0.1256], ["N", 0.3333, 1.0, 0.1256], ["N", 0.1667, 0.1667, 0.1256], ["N", 0.3333, 0.5, 0.1256], ["N", 0.5, 0.8333, 0.1256], ["N", 0.5, 0.3333, 0.1256], ["N", 0.6667, 0.6667, 0.1256], ["N", 0.8333, 1.0, 0.1256], ["N", 0.6667, 0.1667, 0.1256], ["N", 0.8333, 0.5, 0.1256], ["N", 0.0, 0.8333, 0.1256], ["N", 1.0, 0.3333, 0.1256], ["Ga", 0.1667, 0.6667, 0.1678], ["Ga", 0.3333, 1.0, 0.1678], ["Ga", 0.1667, 0.1667, 0.1678], ["Ga", 0.3333, 0.5, 0.1678], ["Ga", 0.5, 0.8333, 0.1678], ["Ga", 0.5, 0.3333, 0.1678], ["Ga", 0.6667, 0.6667, 0.1678], ["Ga", 0.8333, 1.0, 0.1678], ["Ga", 0.6667, 0.1667, 0.1678], ["Ga", 0.8333, 0.5, 0.1678], ["Ga", 0.0, 0.8333, 0.1678], ["Ga", 1.0, 0.3333, 0.1678], ["N", 0.0, 0.5, 0.1815], ["N", 0.1667, 0.8333, 0.1815], ["N", 0.0, 0.0, 0.1815], ["N", 0.1667, 0.3333, 0.1815], ["N", 0.3333, 0.6667, 0.1815], ["N", 0.3333, 0.1667, 0.1815], ["N", 0.5, 0.5, 0.1815], ["N", 0.6667, 0.8333, 0.1815], ["N", 0.5, 0.0, 0.1815], ["N", 0.6667, 0.3333, 0.1815], ["N", 0.8333, 0.6667, 0.1815], ["N", 0.8333, 0.1667, 0.1815], ["Ga", 0.0, 0.5, 0.2237], ["Ga", 0.1667, 0.8333, 0.2237], ["Ga", 0.0, 0.0, 0.2237], ["Ga", 0.1667, 0.3333, 0.2237], ["Ga", 0.3333, 0.6667, 0.2237], ["Ga", 0.3333, 0.1667, 0.2237], ["Ga", 0.5, 0.5, 0.2237], ["Ga", 0.6667, 0.8333, 0.2237], ["Ga", 0.5, 0.0, 0.2237], ["Ga", 0.6667, 0.3333, 0.2237], ["Ga", 0.8333, 0.6667, 0.2237], ["Ga", 0.8333, 0.1667, 0.2237], ["N", 0.1667, 0.6667, 0.2375], ["N", 0.3333, 1.0, 0.2375], ["N", 0.1667, 0.1667, 0.2375], ["N", 0.3333, 0.5, 0.2375], ["N", 0.5, 0.8333, 0.2375], ["N", 0.5, 0.3333, 0.2375], ["N", 0.6667, 0.6667, 0.2375], ["N", 0.8333, 1.0, 0.2375], ["N", 0.6667, 0.1667, 0.2375], ["N", 0.8333, 0.5, 0.2375], ["N", 0.0, 0.8333, 0.2375], ["N", 1.0, 0.3333, 0.2375], ["H", 0.3333, 1.0, 0.2594], ["H", 0.1667, 0.1667, 0.2594], ["H", 0.3333, 0.5, 0.2594], ["H", 0.5, 0.8333, 0.2594], ["H", 0.6667, 0.6667, 0.2594], ["H", 0.6667, 0.1667, 0.2594], ["H", 0.8333, 0.5, 0.2594], ["H", 0.0, 0.8333, 0.2594], ["H", 1.0, 0.3333, 0.2594], ["O", 0.3303, 0.337, 0.6952], ["O", 0.4694, 0.9644, 0.9584], ["O", 0.0177, 0.7292, 0.8306], ["Sm", 0.2337, 0.9179, 0.8256], ["Sm", 0.4854, 0.9074, 0.8782], ["Al", 0.1135, 0.4133, 0.8132], ["Al", 0.4283, 0.281, 0.7718], ["O", 0.9988, 0.7201, 0.9723], ["O", 0.9744, 0.16, 0.6903], ["O", 0.1833, 0.4823, 0.6992], ["Sm", 0.5544, 0.8434, 0.7247], ["Al", 0.1694, 0.157, 0.95], ["O", 0.6629, 0.1493, 0.8025], ["Al", 0.8712, 0.7478, 0.8256], ["O", 0.8994, 0.7284, 0.7361], ["O", 0.4558, 0.9799, 0.6401], ["O", 0.5471, 0.6943, 0.7988], ["Al", 0.9844, 0.6592, 0.6574], ["Al", 0.5647, 0.4147, 0.9398], ["O", 0.52, 0.2024, 0.7037], ["O", 0.1337, 0.9736, 0.7042], ["O", 0.808, 0.3735, 0.8449], ["O", 0.3503, 0.7893, 0.8147], ["O", 0.5168, 0.2428, 0.9282], ["O", 0.9659, 0.0999, 0.8643], ["Al", 0.5961, 0.0826, 0.7689], ["O", 0.8492, 0.9202, 0.9123], ["O", 0.1931, 0.4738, 0.9094], ["O", 0.0038, 0.0173, 0.9629], ["O", 0.0596, 0.5786, 0.7445], ["O", 0.9769, 0.0127, 0.6432], ["O", 0.2702, 0.3198, 0.8544], ["Al", 0.96, 0.8867, 0.7154], ["O", 0.7003, 0.8498, 0.6437], ["Al", 0.4248, 0.3147, 0.8435], ["Al", 0.8391, 0.0202, 0.663], ["O", 0.2973, 0.1167, 0.9643], ["O", 0.1122, 0.9659, 0.8791], ["Sm", 0.0637, 0.0216, 0.7769], ["Sm", 0.3306, 0.0246, 0.728], ["O", 0.3751, 0.6392, 0.7454], ["O", 0.7215, 0.9921, 0.6932], ["Al", 0.3241, 0.4865, 0.9362], ["Al", 0.4253, 0.5722, 0.7745], ["O", 0.4663, 0.287, 0.8085], ["Al", 0.9653, 0.4109, 0.7601], ["O", 0.0214, 0.6972, 0.9013], ["O", 0.6704, 0.8508, 0.9625], ["O", 0.1814, 0.3228, 0.9597], ["Al", 0.4084, 0.077, 0.9423], ["Sm", 0.1658, 0.1479, 0.6703], ["Al", 0.506, 0.818, 0.947], ["O", 0.2579, 0.4956, 0.7905], ["O", 0.9929, 0.5214, 0.6401], ["O", 0.2693, 0.1755, 0.7544], ["O", 0.1666, 0.3485, 0.6448], ["Sm", 0.9825, 0.3757, 0.6759], ["O", 0.8083, 0.415, 0.7538], ["O", 0.302, 0.9879, 0.9132], ["O", 0.4444, 0.9307, 0.7558], ["Sm", 0.348, 0.5326, 0.6683], ["Sm", 0.014, 0.5619, 0.8618], ["O", 0.5468, 0.5476, 0.6413], ["O", 0.6619, 0.7223, 0.7482], ["Al", 0.1638, 0.8495, 0.8934], ["O", 0.7112, 0.0587, 0.7471], ["O", 0.6625, 0.1225, 0.8787], ["O", 0.6142, 0.8993, 0.8425], ["Sm", 0.7249, 0.3903, 0.8025], ["O", 0.5767, 0.626, 0.6919], ["Al", 0.1076, 0.1789, 0.84], ["Sm", 0.8911, 0.5667, 0.936], ["Sm", 0.6556, 0.3217, 0.883], ["Al", 0.7129, 0.6562, 0.7184], ["O", 0.5303, 0.7996, 0.9116], ["O", 0.3922, 0.8879, 0.6943], ["O", 0.8239, 0.7973, 0.6908], ["O", 0.9925, 0.2803, 0.7453], ["O", 0.8351, 0.6687, 0.6438], ["O", 0.4584, 0.4648, 0.9591], ["Al", 0.4753, 0.7468, 0.8268], ["Sm", 0.6197, 0.115, 0.6722], ["O", 0.1419, 0.4635, 0.8505], ["Sm", 0.7863, 0.1315, 0.839], ["O", 0.1975, 0.1858, 0.9143], ["O", 0.3548, 0.2044, 0.6439], ["O", 0.7893, 0.2752, 0.7059], ["O", 0.818, 0.1535, 0.6441], ["Al", 0.2856, 0.4767, 0.8749], ["O", 0.7466, 0.6078, 0.8032], ["O", 0.6611, 0.3113, 0.6452], ["O", 0.6893, 0.4411, 0.9672], ["O", 0.9326, 0.0032, 0.7369], ["O", 0.4525, 0.4421, 0.7615], ["O", 0.704, 0.4878, 0.7144], ["O", 0.8411, 0.1316, 0.957], ["O", 0.8306, 0.7878, 0.8598], ["Al", 0.836, 0.9732, 0.9461], ["O", 0.9797, 0.4464, 0.9604], ["O", 0.3291, 0.6955, 0.6432], ["O", 0.3653, 0.6534, 0.9593], ["O", 0.1884, 0.9004, 0.7763], ["O", 0.4242, 0.6353, 0.8578], ["O", 0.5794, 0.4534, 0.8571], ["O", 0.2525, 0.8114, 0.868], ["Al", 0.2705, 0.117, 0.8918], ["O", 0.97, 0.5942, 0.6915], ["Sm", 0.9819, 0.3128, 0.9246], ["Al", 0.9366, 0.942, 0.8798], ["Al", 0.6743, 0.3161, 0.7262], ["Sm", 0.2473, 0.7211, 0.7707], ["O", 0.1532, 0.8107, 0.6461], ["Al", 0.8655, 0.1187, 0.7238], ["Sm", 0.2287, 0.3738, 0.7334], ["O", 0.1578, 0.0732, 0.8222], ["O", 0.6855, 0.5236, 0.914], ["Sm", 0.6158, 0.6488, 0.8842], ["O", 0.8612, 0.8669, 0.8005], ["O", 0.9874, 0.446, 0.7975], ["O", 0.4138, 0.4822, 0.9046], ["O", 0.4015, 0.1701, 0.8658], ["Al", 0.702, 0.7063, 0.6607], ["Al", 0.9153, 0.581, 0.7271], ["O", 0.0306, 0.2299, 0.8134], ["Al", 0.7124, 0.7276, 0.7839], ["Al", 0.3229, 0.8384, 0.6589], ["O", 0.5493, 0.2216, 0.7583], ["O", 0.881, 0.4112, 0.9021], ["Sm", 0.5353, 0.3765, 0.6734]]}, "definitions": "The barrier for holes is the channel's valence edge less the insulator's, and that for electrons is the insulator's conduction edge less the channel's. By our own rule, the glass's valence edge passes over one filled level for every 20 anions, which in oxides usually puts it 0.2 to 0.7 eV under the highest, and with nitrogen can put it further. Its conduction edge passes over up to as many empty levels that are spread over fewer than ten atoms.", "run_times": ["r²SCAN and HSE06 on the channel's crystal in our DFT code (4 atoms): 11 s on 16 vCPUs (Intel Xeon).", "melt, quench and vibrations of the glass with PET-MAD, 6 runs (110 atoms): 822 to 924 s each on 4 vCPUs (Intel Xeon).", "r²SCAN relaxation of the glass in our DFT code, 6 runs (110 atoms): 108 to 467 s each on 16 vCPUs (AMD EPYC, Intel Xeon).", "levels of the glass in our DFT code, once with HSE06 and twice with dielectric-dependent PBE0, 6 runs (110 atoms): 284 to 416 s each on 16 vCPUs (Intel Xeon).", "melt and quench of the insulator on the channel with PET-MAD, 10 runs (297 atoms): 1,193 to 1,898 s each on 16 vCPUs (AMD EPYC).", "r²SCAN relaxation of the stack in our DFT code, 10 runs (387 atoms): 485 to 856 s each on 16 vCPUs (AMD EPYC, Intel Xeon)."]}